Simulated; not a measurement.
{"formula": "In2Ga3Sn2", "space_group": "P-1", "property": "plasma frequency and Fermi velocity", "method": {"name": "r²SCAN", "program": "The DFT code and BoltzTraP2 26.3.1", "known_error": "In our tests on 28 metals, its plasma frequencies missed the measured ones by 13% in the median and were mostly too high, most of all in the magnets Fe and FeSn, at 1.7 and 2.6 times the measured."}, "notes": ["BoltzTraP2 interpolated the bands from 5238 irreducible k-points. The sums over the Fermi surface are at 300 K, without spin–orbit coupling. The plasma frequency is Drude's, unscreened. All electrons are taken to have one mean free path λ, which isn't calculated. Correlations that make electrons heavier are left out.", "The remaining notes are on the crystal's structure and ground state.", "r²SCAN puts grey tin, the reference for Sn, about 0.1 eV per atom too far below white tin, the metal (against the real difference in Mehl et al., arXiv:2010.07168). So a metal's formation energy can be about 0.1 eV too high for each Sn atom, as our fit to measured intermetallics also finds, with a wide scatter. That changes its energy above the hull only where elemental Sn is a competing phase."], "caution": "The crystal's structure or ground state is in some doubt; see the notes after the results.", "structure": {"cell": {"a": 4.631, "b": 6.51, "c": 6.024, "alpha": 93.82, "beta": 92.14, "gamma": 109.33}, "sites": [["In", "2i", 0.4659, 0.9292, 0.7234], ["Ga", "1a", 0, 0, 0], ["Ga", "2i", 0.1408, 0.3776, 0.2486], ["Sn", "2i", 0.2471, 0.3698, 0.7271]], "relaxed_in": "r²SCAN", "starting_structure": "a calculated one from the Alexandria database"}, "values": {"plasma_frequency_eV": 5.88, "rms_fermi_velocity_1e5_m_per_s": 9.66, "resistivity_times_mean_free_path_1e-16_ohm_m2": 14.9, "lowest_plasma_frequency_eV": 4.67, "highest_plasma_frequency_eV": 7.35, "resistivity_times_mean_free_path_along_best_axis_1e-16_ohm_m2": 10.4, "resistivity_times_mean_free_path_along_worst_axis_1e-16_ohm_m2": 21.3}, "ground_state": {"method": "r²SCAN", "program": "dft", "energy_above_hull_meV_per_atom": 86, "magnetic_order": "none"}, "notes_on_the_results": {"notes": ["The plasma frequency is 7.35 eV at 13° from c, 5.29 at 12° from [1−10] and 4.67 at 22° from the normal to the bc plane, with a root mean square of 5.88. On their own k-mesh, these sums have 0.35 states per eV and atom at the Fermi level.", "The resistivity times λ is 10.4 × 10⁻¹⁶ Ω m² at 12° from c, 17.1 at 11° from [1−10] and 21.3 at 25° from the normal to the bc plane, with a harmonic mean of 14.9.", "The remaining notes are on the crystal's structure and ground state.", "The crystal's relaxation moved far from the starting structure."]}, "run_times": {"this_property": ["r²SCAN single point with band energies, 8 runs (7 atoms, 320 k-points): from 11 s (bands at 320 k-points) to 41 s (bands at 2,619 k-points) on 16 vCPUs (AMD EPYC), summing to 2.8 min.", "BoltzTraP2, band interpolation and Boltzmann transport, 3 runs (7 atoms, 6 bands): from 11 s (242 irreducible k-points) to 24 s (1,822 irreducible k-points) on 4 vCPUs (Intel Xeon), summing to 48 s.", "BoltzTraP2, band interpolation and Boltzmann transport (7 atoms, 6 bands, 5,238 irreducible k-points): 1.7 min on 32 vCPUs (AMD EPYC).", "Together these used 1.7 vCPU-hours."]}}